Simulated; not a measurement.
{"title": "A matched pair for the selective deposition of Mo: MoF₆, with AcOH as the inhibitor, on TiN(100) and on Al₂O₃", "precursor": "MoF₆ [molybdenum hexafluoride]", "inhibitor": "AcOH [acetic acid]", "co-reactant": "H₂ [hydrogen]", "series": ["Selective deposition: each precursor, after AcOH [acetic acid], on two surfaces. The first is bare TiN(100), and the second is amorphous Al₂O₃ with 7.2 OH per nm²", "Selective deposition: MoF₆ [molybdenum hexafluoride], after each inhibitor, on two surfaces. The first is bare TiN(100), and the second is amorphous Al₂O₃ with 7.2 OH per nm²"], "method": "Plane-wave PAW DFT, on periodic slabs. Learned potentials quenched any glass and proposed the poses and paths, and r²SCAN+rVV10 refined the lowest, so it gives the structures, bond lengths and charges. The other functionals' energies are single points on those structures, with hybrids only where the slab has a gap. A lower pose or path may exist, and only a few sorts of first reaction were searched. On a layer those were up to three sorts at what is left of the surface, and one attack on the inhibitor.", "known_errors": "Such calculations failed our test of whether they predict a measured selectivity. A kinetic rule, which we fixed beforehand, turned their energies into a call of growth on one surface, on the other, or with no selectivity. It was right for 22 of 50 published cases (44%), where always saying “no selectivity” is right for 25. Of the 25 selective cases it got 6 and had 3 backwards, and it called 9 of the other 25 selective. Where all the functionals agreed it was right for 19 of 38. On 24 further cases it got 11, as does that same guess. This tests the slabs, the energies and that rule together, and says nothing of any one energy's accuracy. The simpler comparisons of rates that are given here weren't tested themselves, and neither they nor the methods' agreement should be read as a forecast of whether or where a film grows. Each surface is one small, ideal patch, which is taken to stay as it is. A rate is that of the most reactive site that was found, however scarce, so a face with few such sites can seem as reactive as one with many. Steps, grain boundaries, dirt, later reactions, the precursor's decomposition in the gas and the growth of nuclei are left out, so a ratio of first steps' rates isn't a film's selectivity. This method's transition states missed our check against measurements: r²SCAN+rVV10 put 18 of 19, mostly of small molecules on silicon and metals, lower against the gas than experiments do, and was off by 0.38 eV on average (76% of their mean size, or 3.7 decades in a rate at 250 °C), and rev-vdW-DF2 by 0.30 eV (59%). A second check judged r²SCAN+rVV10's mean errors by pass marks that we fixed beforehand. Its measurements are mostly of small molecules, and its desorptions mostly of weakly bound ones, near 200 K. The 55 free-energy barriers to desorption from metals were 22% off, mostly too high, which passes, but is no better than guessing one value for all (rev-vdW-DF2 was 30% off, mostly too low, and misses). Without Au and Ag r²SCAN+rVV10's error is 32%, which would miss. The 31 on bare oxides and graphite were 18% off, which passes (rev-vdW-DF2 was 29% off, and misses). The 20 prefactors of desorption were 1.5 decades off, mostly too high, which only just passes, but is no better than guessing one value for all. The 16 free-energy barriers to a first reaction on metals were 26% off, mostly too low, which misses (rev-vdW-DF2 was 26% off, mostly too low, and misses). The 14 free-energy barriers to a layer's decomposition on metals were 51% off, mostly too high, which misses, and is no better than guessing one value for all (rev-vdW-DF2 was 50% off, and misses). The worst was four times too high, in a perfect layer that left its fragments no free site, and 3 more layers gave no value. The 10 chances that a precursor reacts at a collision were 4.2 decades off, too high in 8, which misses, and is no better than guessing one value for all (rev-vdW-DF2 was 4.0 decades off, too high in 8, and misses). About half of those references are our estimates from the dose that saturates a face, whereas the calculation is for its best site. The 12 chances that H₂ or CH₄ reacts at a collision with a metal were 1.6 decades off, too high in 12, which passes (rev-vdW-DF2 was 1.0 decades off, too high in 10, and passes). The 43 full layers' densities were 27% off, which misses. On metals the outcome was right for 42 of 43 molecules that react on heating, and 18 of 27 that leave whole, which misses. Another 5 of its slowest cases hadn't ended. No rate was checked for a precursor of Mo, Ru or Hf, on a native oxide, or for any precursor on a layer. The Al₂O₃ slab isn't in its lowest form. The values here count from the slab as it was prepared, unless they say otherwise.", "definitions": "Energies are electronic ones, in eV, with no zero-point term. A binding energy, a top and a reaction energy count from the surface and the molecule apart, and are negative where they lie lower. A reaction's top is its highest saddle, or what stands in for one, and its products may lie higher still. Its barrier is that top above the whole molecule's bound state, as it's given. No barrier was searched between that state and the gas or a path's start, so the desorption barrier is taken as the binding's size. A reaction's values are those of the site where its path was followed, and its product may lie lower at another. A table of the fastest reaction's rates takes each method's own fastest at each temperature. But on a layer each reaction's way in from the gas was followed too, and gives the top where it's the harder step. A layer's loss counts from the intact layer, with any co-reactant apart. It's that of one of the better-held molecules, so a weaker one may go sooner, and the last ones later. A method that has no value for it is given r²SCAN+rVV10's in the fates. Those and the uptakes are a freshly dosed layer's, before any co-reactant. A star marks what is bound to the surface, and ·H a molecule or ligand that has taken up a hydrogen.", "rates": {"about": "Rates are by transition-state theory, from each named method's energies on r²SCAN+rVV10's structures, with a value for each temperature. The spread is the range of the methods' logarithms. rev-vdW-DF2 and optB88-vdW are close kin, so their agreement shows little. Gases are ideal, with their translation, rigid rotation, symmetry number and spin. Calculated vibrations are r²SCAN+rVV10's harmonic ones, of the whole molecule and of the surface's light atoms that it engages. A small imaginary one counts as real, and any under 50 cm⁻¹ is raised to that. Vibrations from the clean face are r²SCAN+rVV10's harmonic ones for the same sort of state without the inhibitor, so they leave out any entropy that crowding takes. Estimated vibrations come from a rule of ours, which turns a gas's rigid motions into soft vibrations and is fitted to calculated ones, so their prefactors are only typical ones. On 919 calculated states, most of them outside that fit, it misses the free energy's thermal part by 12% on average (about 13-fold in a rate at 280 °C), and by far more with bulky ligands, so it's shifted to match a like calculated state where there is one. Every site is taken to cover 0.2 nm², to match the calculated one, to ignore its neighbours and to trap each molecule that strikes it while it's empty. Desorption follows from that by detailed balance. “At once” marks a constant over kT/h, about 10¹³ s⁻¹, where this theory fails and no spread is given. A reaction's rate is how fast an unreacted site is converted for good, if that were its only reaction. A product can fall back until its by-product leaves, or until a further step uses it up, which is assumed to take a second. Only the time that a site spends unreacted is counted, so a rate can exceed that step's. A layer's group that leaves as a molecule counts as lost only once it's in the gas. An H atom that splits off an arriving molecule on a metal is assumed not to return. The rate includes the wait for a molecule, so it can't exceed the collisions, and methods that all reach that limit may still differ on the barrier. Tunnelling, other conformers and a weakly bound molecule's free gliding are left out, so the spread isn't the whole error. These are single steps on an ideal face, and not rates of growth.", "celsius": [250, 400, 550], "pressures_Pa": {"inhibitor": 100, "co-reactant": 100}}, "surfaces": {"TiN(100)": {"is": "bare TiN(100)", "work_function_eV": {"r²SCAN+rVV10": 2.79}}, "Al₂O₃": {"is": "amorphous Al₂O₃ with 7.2 OH per nm²", "note": "This is one patch of 1.1 nm² of one glass, whose sites differ from each other and from other patches'.", "slab's_band_edges_from_the_vacuum_eV": {"r²SCAN+rVV10": {"highest_filled": -6.72, "lowest_empty": -2.14}, "HSE06-D3(BJ)": {"highest_filled": -7.6, "lowest_empty": -1.92}}}}, "precursor_on_the_clean_surfaces": {"TiN(100)": {"cell": "1.16 nm², 104 atoms before the gas, 3×3 k-points and 570 eV", "whole_molecule": {"held_by": "4 bonds between its F and the face's Ti and 1 bond between its Mo and the face's N", "shortest_distances_Å": {"its F to the face's Ti": 1.97, "its Mo to the face's N": 2.38}, "its_most_stretched_bond": "Mo–F, by 14%", "bader_charge_of_the_bound_molecule_e": -1.62, "binding_energy_eV": {"rev-vdW-DF2": -4.06, "optB88-vdW": -4.42}, "vibrations": "calculated", "desorption": {"log10_prefactor_per_second_at_400_C": 17.2, "log10_rate_constant_per_second": {"r²SCAN+rVV10": [-33.7, -22.3, -15.2], "rev-vdW-DF2": [-20.8, -12.3, -7.0], "optB88-vdW": [-24.2, -15.0, -9.1], "spread": [12.9, 8.2]}}}, "fastest_reaction_by_r²SCAN+rVV10_at_400_C": {"equation": "MoF₆ → MoF₅* + F*", "sort": "scission of its Mo–F bond", "lengths_at_its_top_Å": {"Mo–F, parting": 2.56}, "bader_charge_of_the_gas's_atoms_at_its_end_e": -2.02, "reaction_energy_eV": {"r²SCAN+rVV10": -7.09, "rev-vdW-DF2": -5.76, "optB88-vdW": -6.13, "spread": "1.33 eV (19%)"}, "vibrations": "calculated", "log10_prefactor_per_second_at_400_C": 12.6}}}, "inhibitor_on_the_clean_surfaces": {"TiN(100)": {"cell": "1.16 nm², 104 atoms before the gas, 3×3 k-points and 540 eV", "doubts": ["Some of these results are doubtful; see the notes after them."], "whole_molecule": {"held_by": "1 bond between its O and the face's Ti and 1 hydrogen bond between its H and the face's N", "shortest_distances_Å": {"its O to the face's Ti": 2.17, "its H to the face's N": 1.56}, "its_most_stretched_bond": "O–H, by 9%", "bader_charge_of_the_bound_molecule_e": -0.11, "binding_energy_eV": {"r²SCAN+rVV10": -1.21, "rev-vdW-DF2": -1.04, "optB88-vdW": -1.12, "spread": "0.17 eV (14%)"}, "vibrations": "calculated", "desorption": {"log10_prefactor_per_second_at_400_C": 16.9, "log10_rate_constant_per_second": {"r²SCAN+rVV10": [5.9, 9.9], "rev-vdW-DF2": [7.5, 9.6, 10.9], "optB88-vdW": [6.8, 9.1, 10.5]}}}, "fastest_reaction_by_r²SCAN+rVV10_at_400_C": {"equation": "AcOH → OAc* + H*, by O–H scission, with the H going to the face's N", "doubts": ["Some of these results are doubtful; see the notes after them."], "sort": "scission of its O–H bond at the face's N", "lengths_at_its_top_Å": {"O–H, parting": 1.17, "H–N, forming": 1.35}, "bader_charge_of_the_gas's_atoms_at_its_end_e": -0.4, "reaction_energy_eV": {"r²SCAN+rVV10": -1.87, "rev-vdW-DF2": -1.57, "optB88-vdW": -1.7, "spread": "0.30 eV (16%)"}, "vibrations": "calculated", "notes_on_the_results": {"doubts": ["By r²SCAN+rVV10 at 400 °C its H could return within a second, so its rate holds only if that H is carried off."]}}, "notes_on_the_results": {"doubts": ["The program warned of the electronic state or energy of the bound molecule (density in vacuum)."]}}, "Al₂O₃": {"doubts": ["Some of these results are doubtful; see the notes after them."], "whole_molecule": {"held_by": "1 bond between its O and the face's Al and 1 hydrogen bond between its H and the face's O", "shortest_distances_Å": {"its O to the face's Al": 1.88, "its H to the face's O": 1.4}, "its_most_stretched_bond": "O–H, by 12%", "bader_charge_of_the_bound_molecule_e": -0.08, "binding_energy_eV": {"r²SCAN+rVV10": -1.5, "rev-vdW-DF2": -1.32, "optB88-vdW": -1.42, "HSE06-D3(BJ)": -1.42, "ωB97M-V": -1.42, "spread": "0.18 eV (12%)"}, "vibrations": "calculated", "desorption": {"log10_prefactor_per_second_at_400_C": 18.1, "log10_rate_constant_per_second": {"r²SCAN+rVV10": [4.5, 7.6, 9.5], "rev-vdW-DF2": [6.2, 8.9, 10.5], "optB88-vdW": [5.3, 8.2], "HSE06-D3(BJ)": [5.3, 8.2], "ωB97M-V": [5.3, 8.2]}}}, "fastest_reaction_by_r²SCAN+rVV10_at_400_C": {"equation": "OH* + AcOH → OAc* + H₂O", "sort": "condensation of its O–H with the face's O–H group", "lengths_at_its_top_Å": {"O–H, parting": 1.03, "H–O, forming": 1.53, "Al–O, forming": 2.64}, "reaction_energy_with_the_by_product_in_the_gas_eV": {"r²SCAN+rVV10": -0.63, "rev-vdW-DF2": -0.54, "optB88-vdW": -0.62, "HSE06-D3(BJ)": -0.71, "ωB97M-V": -0.67, "spread": "0.17 eV (27%)"}, "the_same_with_the_product_settled_to_a_lower_form_which_the_rates_do_not_use_eV": {"r²SCAN+rVV10": -0.81, "rev-vdW-DF2": -0.67, "optB88-vdW": -0.75, "HSE06-D3(BJ)": -0.77, "ωB97M-V": -0.9, "spread": "0.23 eV (28%)"}, "desorption_barrier_of_the_by_product_eV": {"r²SCAN+rVV10": 0.39, "rev-vdW-DF2": 0.35, "optB88-vdW": 0.35, "HSE06-D3(BJ)": 0.23, "ωB97M-V": 0.24, "spread": "0.16 eV (41%)"}, "vibrations": "calculated and estimated", "log10_prefactor_per_second_at_400_C": 13.4}, "other_reactions": [{"equation": "AcOH → OAc* + H*, by O–H scission", "doubts": ["Some of these results are doubtful; see the notes after them."], "r²SCAN+rVV10": {"reaction_energy_eV": -1.46}, "notes_on_the_results": {"doubts": ["At 400 °C its product mostly falls back.", "Its top is a saddle that a separate search of ours found, and wasn't converged again here.", "Its reaction energy is that of a lower form of the product, to which no way was calculated."]}}], "notes_on_the_results": {"doubts": ["One of the face's protons moved to, or well towards, another atom under the bound molecule. The binding includes that, and no barrier to it was searched for."]}}}, "inhibitor_layers": {"TiN(100)": {"form": "a layer of C₂H₃O₂ from AcOH, held by O–Ti bonds (AcOH → C₂H₃O₂* + ½ H₂)", "molecules_per_nm2": 5.6, "height_Å": 4.5, "bonds_to_the_face": {"O–Ti": {"for_each_molecule": 2.0, "mean_Å": 2.05}}, "share_of_the_face_hidden_from_above": 0.87, "widest_opening_from_above_Å": 1.7, "widest_opening_with_one_missing_Å": 4.1, "energy_of_adding_the_first_eV": {"r²SCAN+rVV10": -2.52, "rev-vdW-DF2": -2.22, "optB88-vdW": -2.38, "spread": "0.30 eV (12%)"}, "loss_by_heat": {"equation": "C₂H₃O₂* → C₂H₃O* + O*", "doubts": ["An acid's layer on a metal may also decompose by C–H scission, which wasn't searched, and so may go far sooner than this.", "Some of these results are doubtful; see the notes after them."], "reaction_energy_eV": {"r²SCAN+rVV10": 1.97, "rev-vdW-DF2": 2.08, "optB88-vdW": 1.93, "spread": "0.15 eV (8%)"}, "vibrations": "calculated and estimated", "notes_on_the_results": {"doubts": ["By r²SCAN+rVV10 at 400 °C its product mostly falls back, so its rate of crossing is an upper limit on its decomposing by this path.", "In C₂H₃O₂* → C₂H₃O* + O* nothing was followed to the gas. Its products lie where the path ended, which may be far above their lowest places. So the molecule may decompose nearly as fast as it crosses that top."]}}, "loss_by_H₂": {"equation": "C₂H₃O₂* + H₂ → AcOH + H*", "doubts": ["Some of these results are doubtful; see the notes after them."], "note": "In r²SCAN+rVV10 its top is crossed far faster than this, and the rate is set by the escape of what leaves.", "reaction_energy_with_the_by_product_adsorbed_eV": {"r²SCAN+rVV10": 1.04, "rev-vdW-DF2": 1.06, "optB88-vdW": 1.09, "spread": "0.05 eV (5%)"}, "reaction_energy_with_the_by_product_in_the_gas_eV": {"r²SCAN+rVV10": 2.88, "rev-vdW-DF2": 2.73, "optB88-vdW": 2.93, "spread": "0.20 eV (7%)"}, "vibrations": "calculated", "log10_rate_per_molecule_per_second": {"r²SCAN+rVV10": [-19.5, -13.3, -9.4], "rev-vdW-DF2": [-18.1, -12.2, -8.5], "optB88-vdW": [-20.0, -13.7, -9.7], "spread": [1.9, 1.5, 1.2]}, "notes_on_the_results": {"doubts": ["Another proposed path, which might be lower, came to nothing in DFT.", "Its saddle is very loose, or another motion's."]}}}, "Al₂O₃": {"form": "a layer of C₂H₃O₂ from AcOH, held by O–Al bonds, in place of some of the face's OH (AcOH + OH* → C₂H₃O₂* + H₂O)", "height_Å": 2.7, "bonds_to_the_face": {"O–Al": {"for_each_molecule": 1.7, "mean_Å": 1.9}}, "hydrogen_bonds": {"the face's O–H to its O": {"for_each_molecule": 0.3, "mean_Å": 1.66}}, "share_of_the_face_hidden_from_above": 0.86, "widest_opening_from_above_Å": 1.9, "widest_opening_with_one_missing_Å": 3.0, "face's_protons_left_in_the_cell": {"O–H": 2}, "energy_of_adding_the_first_eV": {"r²SCAN+rVV10": -0.81, "rev-vdW-DF2": -0.65, "optB88-vdW": -0.74, "HSE06-D3(BJ)": -0.77, "ωB97M-V": -0.88, "spread": "0.23 eV (28%)"}, "loss_by_heat": {"equation": "C₂H₃O₂* + H* → AcOH", "doubts": ["Some of these results are doubtful; see the notes after them."], "reaction_energy_with_the_by_product_in_the_gas_eV": {"r²SCAN+rVV10": 1.82, "rev-vdW-DF2": 1.57, "optB88-vdW": 1.78, "HSE06-D3(BJ)": 1.63, "ωB97M-V": 1.86, "spread": "0.29 eV (16%)"}, "vibrations": "calculated and estimated", "notes_on_the_results": {"doubts": ["Its top has no imaginary vibration among the atoms that were moved, so it's very flat, or needs more of the face to move.", "Bonds other than its own changed too, and the energies include that.", "The step C₂H₃O₂* + H* → AcOH uses up a cell's 2 remaining acidic H, so by itself it can take at most 2 of its 6 molecules, and only thins the layer.", "The layer is crowded, in that its weakest molecule gains 1.1 eV less than a lone one in r²SCAN+rVV10. Any one molecule's loss can relieve that, so a fast loss may only thin the layer."]}}, "loss_by_H₂": {"equation": "C₂H₃O₂* + H₂ → AcOH + H*", "doubts": ["Some of these results are doubtful; see the notes after them."], "reaction_energy_with_the_by_product_in_the_gas_eV": {"r²SCAN+rVV10": 1.91, "rev-vdW-DF2": 1.73, "optB88-vdW": 1.91, "HSE06-D3(BJ)": 1.75, "ωB97M-V": 1.89, "spread": "0.18 eV (9%)"}, "vibrations": "calculated", "log10_rate_per_molecule_per_second": {"r²SCAN+rVV10": [-10.7, -6.9, -4.8], "rev-vdW-DF2": [-9.7, -6.7, -4.8], "optB88-vdW": [-10.7, -7.1], "HSE06-D3(BJ)": [-9.6, -6.7, -4.8], "ωB97M-V": [-11.1, -7.9, -5.9]}, "notes_on_the_results": {"doubts": ["The layer is crowded, in that its weakest molecule gains 1.1 eV less than a lone one in r²SCAN+rVV10. Any one molecule's loss can relieve that, so a fast loss may only thin the layer."]}}, "notes_on_the_results": {"doubts": ["At 200 °C, with the inhibitor at 100 Pa and what it gives off at 0.1 Pa, this layer's free energy is up to 0.5 eV a cell above that of a layer of 4 molecules, by r²SCAN+rVV10 and a lone molecule's thermal terms. So it would fill only with more of the inhibitor, or less of that gas."]}}}, "precursor_on_a_full_layer": {"TiN(100)": {"doubts": ["Some of these results are doubtful; see the notes after them."], "whole_molecule": {"held_by": "the charge that it has traded with the surface, with no bond or hydrogen bond, going by distances", "shortest_distances_Å": {"its F to an inhibitor's H": 2.29}, "height_of_its_Mo_above_the_undisturbed_layer's_highest_heavy_atom_Å": 2.4, "bader_charge_of_the_bound_molecule_e": -0.88, "binding_energy_eV": {"r²SCAN+rVV10": -1.84, "rev-vdW-DF2": -1.41, "optB88-vdW": -1.64, "spread": "0.43 eV (23%)"}, "vibrations": "estimated", "desorption": {"log10_prefactor_per_second_at_400_C": 15.3, "log10_rate_constant_per_second": {"r²SCAN+rVV10": [-1.0, 2.7, 4.9], "rev-vdW-DF2": [3.1, 5.9, 7.6], "optB88-vdW": [0.9, 4.1, 6.1], "spread": [4.1, 3.2, 2.7]}}}, "note_on_the_rates": "They take the molecule to wait as the bound ion, whose coverage isn't known. An empty site's rate, which is an upper limit, has a log10 of -0.1 at 400 °C in r²SCAN+rVV10.", "notes_on_the_results": {"doubts": ["The bound precursor is partly or wholly an ion, with no bond to the face or the layer. Such ions repel, so this binding holds only for about one to a cell, and doesn't show that they would fill the sites. No hybrid checked that transfer of charge, which semilocal functionals tend to overstate."]}}, "Al₂O₃": {"note": "These take the layer as given, though r²SCAN+rVV10 doesn't show it to stay at 400 or 550 °C.", "doubts": ["Some of these results are doubtful; see the notes after them."], "not_searched": ["The products of scission of its Mo–F bond didn't keep their bonds as DFT relaxed them."], "whole_molecule": {"held_by": "bonding of its Mo to an inhibitor's O", "shortest_distances_Å": {"its Mo to an inhibitor's O": 2.2}, "height_of_its_Mo_above_the_undisturbed_layer's_highest_heavy_atom_Å": -0.8, "bader_charge_of_the_bound_molecule_e": -0.25, "binding_energy_eV": {"r²SCAN+rVV10": -0.69, "rev-vdW-DF2": -0.25, "optB88-vdW": -0.55, "HSE06-D3(BJ)": -0.38, "spread": "0.44 eV (64%)"}, "vibrations": "estimated", "desorption": {"log10_rate_constant_per_second": {"r²SCAN+rVV10": [12.0, "at once", "at once"], "rev-vdW-DF2": ["at once", "at once", "at once"], "optB88-vdW": ["at once", "at once", "at once"], "HSE06-D3(BJ)": ["at once", "at once", "at once"]}}}, "notes_on_the_results": {"doubts": ["The search met a form of the layer that lies 0.28 eV below the one that it was given, and its energies count from that.", "The search moved inhibitors by up to 2.1 Å across the face, and the energies include that. No barrier to those moves was calculated, so the layer may block more than this shows."]}}}, "precursor_on_a_layer_with_one_molecule_missing": {"TiN(100)": {"not_searched": ["The products of scission of its Mo–F bond didn't keep their bonds as DFT relaxed them."], "whole_molecule": {"held_by": "bonding of its F to the face's Ti", "shortest_distances_Å": {"its F to the face's Ti": 1.98}, "height_of_its_Mo_above_the_undisturbed_layer's_highest_heavy_atom_Å": -0.5, "bader_charge_of_the_bound_molecule_e": -1.41, "binding_energy_eV": {"r²SCAN+rVV10": -3.95, "rev-vdW-DF2": -3.04, "optB88-vdW": -3.47, "spread": "0.91 eV (23%)"}, "vibrations": "estimated", "desorption": {"log10_prefactor_per_second_at_400_C": 17.8, "log10_rate_constant_per_second": {"r²SCAN+rVV10": [-19.7, -11.3, -6.0], "rev-vdW-DF2": [-10.9, -4.5, -0.4], "optB88-vdW": [-15.0, -7.7, -3.1], "spread": [8.8, 6.8, 5.6]}}}, "fastest_reaction_by_r²SCAN+rVV10_at_400_C": {"equation": "[C₂H₃O₂]* + MoF₆ → F* + [C₂H₃O₂]MoF₅*, where the inhibitor's group is in square brackets", "doubts": ["Some of these results are doubtful; see the notes after them."], "sort": "an attack at the O that anchors the inhibitor, with a ligand going to the face's Ti", "lengths_at_its_top_Å": {"Mo–F, parting": 2.99, "Mo–O, forming": 2.35, "F–Ti, forming": 1.78}, "reaction_energy_eV": {"r²SCAN+rVV10": -1.98, "rev-vdW-DF2": -1.38, "optB88-vdW": -1.72, "spread": "0.60 eV (30%)"}, "vibrations": "estimated", "log10_prefactor_per_second_at_400_C": 13.2, "notes_on_the_results": {"doubts": ["By r²SCAN+rVV10 at 400 °C its product mostly falls back, so its rate rests on the assumed further step, and would be higher if that is quicker.", "Other bonds changed too, or an inhibitor was pushed up, and the energies include that."]}}}, "Al₂O₃": {"note": "These take the layer as given, though r²SCAN+rVV10 doesn't show it to stay at 400 or 550 °C.", "whole_molecule": {"held_by": "no bond or hydrogen bond, going by distances", "shortest_distances_Å": {"its F to the face's Al": 2.97}, "height_of_its_Mo_above_the_undisturbed_layer's_highest_heavy_atom_Å": -1.5, "bader_charge_of_the_bound_molecule_e": -0.08, "binding_energy_eV": {"r²SCAN+rVV10": -0.57, "rev-vdW-DF2": -0.36, "optB88-vdW": -0.65, "HSE06-D3(BJ)": -0.54, "spread": "0.29 eV (51%)"}, "vibrations": "estimated", "desorption": {"log10_prefactor_per_second_at_400_C": 15.3, "log10_rate_constant_per_second": {"r²SCAN+rVV10": [11.2, 12.2, 12.7], "rev-vdW-DF2": ["at once", "at once", "at once"], "optB88-vdW": [10.5, 11.6, 12.2], "HSE06-D3(BJ)": [11.5, 12.4, 12.9]}}}, "fastest_reaction_by_r²SCAN+rVV10_at_400_C": {"equation": "O–H* + MoF₆ → O–MoF₅* + HF", "doubts": ["Some of these results are doubtful; see the notes after them."], "sort": "exchange of its F with the face's O–H", "lengths_at_its_top_Å": {"O–H, parting": 1.28, "H–F, forming": 1.1, "Mo–O, forming": 2.16}, "reaction_energy_with_the_by_product_in_the_gas_eV": {"r²SCAN+rVV10": 0.13, "rev-vdW-DF2": 0.42, "optB88-vdW": 0.16, "HSE06-D3(BJ)": 0.13, "spread": "0.29 eV (223%)"}, "desorption_barrier_of_the_by_product_eV": {"r²SCAN+rVV10": 0.48, "rev-vdW-DF2": 0.4, "optB88-vdW": 0.45, "HSE06-D3(BJ)": 0.39, "spread": "0.09 eV (19%)"}, "vibrations": "from the clean face and estimated", "log10_prefactor_per_second_at_400_C": 10.7, "notes_on_the_results": {"doubts": ["The search met a form of the layer that lies 0.39 eV below the one that it was given, and its energies count from that.", "The search moved inhibitors by up to 3.7 Å across the face, and the energies include that. No barrier to those moves was calculated, so the layer may block more than this shows.", "Other bonds changed too, or an inhibitor was pushed up, and the energies include that."]}}, "other_reactions": [{"equation": "MoF₆ → MoF₅* + F*, where the product has changes beyond this equation (1 F–H bond formed with the surface's H)", "doubts": ["Some of these results are doubtful; see the notes after them."], "r²SCAN+rVV10": {"reaction_energy_eV": 0.67}, "notes_on_the_results": {"doubts": ["At 400 °C its product mostly falls back.", "The search met a form of the layer that lies 0.39 eV below the one that it was given, and its energies count from that.", "The search moved inhibitors by up to 3.3 Å across the face, and the energies include that. No barrier to those moves was calculated, so the layer may block more than this shows.", "Other bonds changed too, or an inhibitor was pushed up, and the energies include that."]}}], "notes_on_the_results": {"doubts": ["The search met a form of the layer that lies 0.39 eV below the one that it was given, and its energies count from that."]}}}, "comparison": {"about": "These are calculated steps on ideal slabs, and no forecast of whether or where a film grows, even where the methods agree. A rule that we built on such steps called 22 of 50 published cases of selective deposition rightly (44%), where always saying “no selectivity” gets 25. What follows comes from the same states as the rates above. The precursor's uptake is how often an empty site gains it for at least a second. Where the bound molecule stays that long, every collision is assumed to count, less any that a calculated saddle before that state turns back. Otherwise it's the collisions times the chance of its likeliest reaction that leaves its central atom there. It has a range where a product can fall back or carry that atom off, or where the whole molecule, if it ignored its neighbours, would fill most sites but leaves within a second, as the further step that uses that state up takes a second or no time. Where r²SCAN+rVV10 has a by-product leave within that second, its calculated exit is the further step, and gives no range. By our own criterion the inhibitor stays where a lone molecule takes the layer's form within 100 s at 100 Pa, and then can't return to the gas within a second. A form that loses an H to a metal, or an acidic one to a bare metallic nitride's N or a metal's adsorbed O (whose hop to the metal is assumed), stays instead unless it's over 0.2 eV uphill in free energy, with that H adsorbed or gone as H₂ at 0.1 Pa, and always where we lack the H's energy. The layer is then taken to be complete, unless heat removes one of its molecules, or takes one over the top of a scission on a metal (other than a β hydrogen's), within a second, which may only thin it, and the precursor then has no rate. Nor has it where a form that wouldn't last crosses such a top, or loses one of two fragments other than H, sooner than it returns to the gas. Otherwise, where no form stays the surface is taken to be clean, though a few molecules may still break there, and where only another form does, whose layer wasn't calculated, the precursor has no rate. A layer is full by our own cut-off on what a further molecule gains, and a missing molecule's site is as it was before the inhibitor came. Further bonds, cross-links and reactions of a molecule's leftover ligands are left out, and only a few sorts of loss were searched. A form that has given off a by-product is assumed not to return, though on a hydroxylated oxide it might, by taking a neighbouring OH's proton.", "the_inhibitor's_fate": {"TiN(100)": {"note": "These leave out a possible way of decomposing, which wasn't searched.", "r²SCAN+rVV10": ["stays", "stays", "stays"], "rev-vdW-DF2": ["stays", "stays", "stays"], "optB88-vdW": ["stays", "stays", "may decompose"]}, "Al₂O₃": {"rev-vdW-DF2": ["stays but may not fill its layer", "is thinned by heat", "is thinned by heat"], "optB88-vdW": ["stays but may not fill its layer", "is thinned by heat", "is thinned by heat"], "ωB97M-V": ["stays but may not fill its layer", "stays", "is thinned by heat"]}}, "log10_of_the_precursor's_uptake_on_TiN(100)_over_that_on_Al₂O₃": {"without the inhibitor": {"r²SCAN+rVV10": [0.0, 0.0, 0.3], "rev-vdW-DF2": [1.1, 2.0, 2.7], "optB88-vdW": [0.1, 0.7, 1.5], "spread": [1.1, 2.0, 2.4]}}, "at_400_C": {"the inhibitor": "By r²SCAN+rVV10, on TiN(100) the inhibitor stays, and on Al₂O₃ it is thinned by heat. On TiN(100) the layer's form lasts only if the H that it loses is carried off. On TiN(100) the layer may decompose far sooner than calculated, by a scission that wasn't searched. On Al₂O₃ heat removes a better-held molecule of the layer in very roughly 10^0 s (C₂H₃O₂* + H* → AcOH, +1.8 eV), but that uses up the acidic H, and so only thins it. What that leaves can differ from the calculated gap. By HSE06-D3(BJ), on Al₂O₃ it stays but may not fill its layer. By ωB97M-V, on Al₂O₃ it stays.", "without the inhibitor": "By r²SCAN+rVV10, on TiN(100) the precursor binds by 5.4 eV and stays, and is assumed to be taken up at every collision, which is an upper limit, as any barrier on its way in is left out. On Al₂O₃ the precursor is taken up by reacting (MoF₆ → MoF₅* + F*, with one of the face's O pulled off it and onto the Mo in the product's settled form, so that the unit has no bond to the face), at very roughly 10^4 s⁻¹. On Al₂O₃ the top is approximate, so the rate is rough. On Al₂O₃ part of that reaction's way has no calculated top, so the rate may be too high. Its calculated uptake is within tenfold on the two by r²SCAN+rVV10 and optB88-vdW, but at least tenfold faster on TiN(100) by rev-vdW-DF2. It's over 1 s⁻¹ on both by all 3 methods."}}, "run_times": {"about": "Measured hours of all the calculations that this pair draws on, most of which other records share. A card is a GPU.", "programs": ["dft", "dft", "PET-MAD-S 1.6.0", "dft-python", "simple-dftd3 1.7"], "r²SCAN+rVV10": {"core_hours": 1967.37}, "rev-vdW-DF2": {"core_hours": 129.95}, "optB88-vdW": {"core_hours": 240.28}, "HSE06-D3(BJ)": {"core_hours": 24.58, "card_hours": 0.17}, "ωB97M-V": {"core_hours": 18.2, "card_hours": 0.26}, "searches, and other runs": {"core_hours": 1086.21, "card_hours": 0.41}}}